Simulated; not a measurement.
{"series": "Exchange of dmamp in M(dmamp)2 with NH3, in the gas", "what_changes": "the central atom, M", "about": "These values are gathered from the members' own records, and the series may have further members that aren't given here. A pair of members is compared in the methods that have both. The methods disagree on it if two put it in opposite orders, each by more than any stated margin, and it's otherwise too close to tell if one is within that margin. Signs are counted likewise. A percentage is null where the mean size is within the margin. Agreement between methods doesn't show that they're right.", "quantities": [{"quantity": "the reaction's enthalpy at 298 K, in kJ/mol", "methods_and_checks": ["Single points, in Gaussian bases, on PBE0-D3(BJ) structures, with shared vibrational and spin–orbit terms. CCSD(T) is in a triple-zeta basis, with MP2's correction to quadruple zeta. A member may never have been made. The check that follows covers only the members that are marked as within it. On 30 measured exchange enthalpies (nearly all the mean, per ligand, of replacing all of a centre's halides, methyls or hydrides with HF or water), ωB97M-V is off by a mean of 5 kJ/mol (11%), and passes the marks that were set beforehand."], "members": [{"member": "Ni(dmamp)2", "note": "The reaction energy by ωB97M(2) lies 50 kJ/mol outside the range of ωB97M-V, PBE0-D3(BJ) and r²SCAN-D4. Either side may be wrong, as where one determinant describes a species badly. In ωB97M-V the triplet of Ni(dmamp)2 is only 19 kJ/mol higher, which is too little to be sure of its spin. Its own record has more doubts.", "ωB97M-V": 118.5, "PBE0-D3(BJ)": 100.4, "r²SCAN-D4": 120.6, "ωB97M(2)": 170.1}, {"member": "Ge(dmamp)2", "ωB97M-V": 67.8, "PBE0-D3(BJ)": 60.1, "r²SCAN-D4": 65.2, "ωB97M(2)": 68.5}, {"member": "Sn(dmamp)2", "ωB97M-V": 85.2, "PBE0-D3(BJ)": 75.7, "r²SCAN-D4": 82.6, "ωB97M(2)": 87.1}], "agreement": {"margin": 4.0, "all methods": {"on_each_member's_sign": {"agree": 3, "disagree": 0}, "on_each_pair's_order": {"agree": 3, "disagree": 0}}, "PBE0-D3(BJ) against ωB97M-V": {"on_each_member's_sign": {"agree": 3, "disagree": 0}, "on_each_pair's_order": {"agree": 3, "disagree": 0}, "mean_difference": -11.8, "mean_absolute_difference_as_percent_of_the_mean_size": 13.0, "mean_absolute_difference_in_changes_between_members_as_percent_of_their_mean_size": 20.5}, "r²SCAN-D4 against ωB97M-V": {"on_each_member's_sign": {"agree": 3, "disagree": 0}, "on_each_pair's_order": {"agree": 3, "disagree": 0}, "mean_difference": -1.03, "mean_absolute_difference_as_percent_of_the_mean_size": 2.7, "mean_absolute_difference_in_changes_between_members_as_percent_of_their_mean_size": 9.3}, "ωB97M(2) against ωB97M-V": {"on_each_member's_sign": {"agree": 3, "disagree": 0}, "on_each_pair's_order": {"agree": 3, "disagree": 0}, "mean_difference": 18.1, "mean_absolute_difference_as_percent_of_the_mean_size": 20.0, "mean_absolute_difference_in_changes_between_members_as_percent_of_their_mean_size": 100.4}}}, {"quantity": "the saddle point's enthalpy over the separate reactants at 298 K, in kJ/mol", "methods_and_checks": ["Single points, in Gaussian bases, on PBE0-D3(BJ) structures, with shared vibrational and spin–orbit terms. CCSD(T) is in a triple-zeta basis, with MP2's correction to quadruple zeta. A member may never have been made. The check that follows covers only the members that are marked as within it. A check on 9 measured activation energies (of β-hydride elimination from alkyls of B, Al and Ga, and of the decay of SiH4, Si2H6 and GeH4) missed its marks, as only 5 gave a saddle in PBE0. With ωB97M-V added for such saddles, 9 of the same cases give one, and ωB97M-V is off by a mean of 10 kJ/mol (6.3%), and most on Si2H6, whose saddle lies under its products. Its changes between like molecules are 83% off, and too few are clear for a verdict. Any complex of the two reactants isn't calculated here. Where a Lewis acid meets a base such as NH3 or H2O, the barrier from their complex can be higher by 100 kJ/mol or more."], "members": [{"member": "Ni(dmamp)2", "note": "The saddle is a singlet, and leads to products of that spin or to their complex. Reaching the triplet product needs a change of spin, and a saddle in that spin may lie lower. In enthalpy the saddle lies below the separate products, so parting those takes more than this barrier. The reaction energy by ωB97M(2) lies 50 kJ/mol outside the range of ωB97M-V, PBE0-D3(BJ) and r²SCAN-D4. Either side may be wrong, as where one determinant describes a species badly. In ωB97M-V the triplet of Ni(dmamp)2 is only 19 kJ/mol higher, which is too little to be sure of its spin. In ωB97M-V, the saddle is a mixture of spins (⟨S²⟩ is 0.77, against 0.00 for a pure singlet), and its energy isn't corrected for that. Its own record has more doubts. ", "ωB97M-V": 78.2, "PBE0-D3(BJ)": 61.2, "r²SCAN-D4": 78.6, "ωB97M(2)": 120.0}, {"member": "Ge(dmamp)2", "ωB97M-V": 92.6, "PBE0-D3(BJ)": 79.0, "r²SCAN-D4": 78.2, "ωB97M(2)": 96.4}, {"member": "Sn(dmamp)2", "note": "In enthalpy the saddle lies below the separate products, so parting those takes more than this barrier.", "ωB97M-V": 58.0, "PBE0-D3(BJ)": 48.1, "r²SCAN-D4": 48.7, "ωB97M(2)": 64.2}], "agreement": {"margin": 4.0, "all methods": {"on_each_member's_sign": {"agree": 3, "disagree": 0}, "on_each_pair's_order": {"agree": 2, "disagree": 1}}, "PBE0-D3(BJ) against ωB97M-V": {"on_each_member's_sign": {"agree": 3, "disagree": 0}, "on_each_pair's_order": {"agree": 3, "disagree": 0}, "mean_difference": -13.5, "mean_absolute_difference_as_percent_of_the_mean_size": 17.7, "mean_absolute_difference_in_changes_between_members_as_percent_of_their_mean_size": 20.5}, "r²SCAN-D4 against ωB97M-V": {"on_each_member's_sign": {"agree": 3, "disagree": 0}, "on_each_pair's_order": {"agree": 2, "disagree": 0, "too_close_to_tell": 1}, "mean_difference": -7.77, "mean_absolute_difference_as_percent_of_the_mean_size": 10.5, "mean_absolute_difference_in_changes_between_members_as_percent_of_their_mean_size": 42.8}, "ωB97M(2) against ωB97M-V": {"on_each_member's_sign": {"agree": 3, "disagree": 0}, "on_each_pair's_order": {"agree": 2, "disagree": 1}, "mean_difference": 17.3, "mean_absolute_difference_as_percent_of_the_mean_size": 22.6, "mean_absolute_difference_in_changes_between_members_as_percent_of_their_mean_size": 109.8}}}]}